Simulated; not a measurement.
{"formula": "W2NiP3", "space_group": "C2/m", "property": "plasma frequency and Fermi velocity", "method": {"name": "r²SCAN", "program": "The DFT code and BoltzTraP2 26.3.1", "known_error": "In our tests on 28 metals, its plasma frequencies missed the measured ones by 13% in the median and were mostly too high, most of all in the magnets Fe and FeSn, at 1.7 and 2.6 times the measured."}, "notes": ["BoltzTraP2 interpolated the bands from 1009 irreducible k-points. The sums over the Fermi surface are at 300 K, without spin–orbit coupling. The plasma frequency is Drude's, unscreened. All electrons are taken to have one mean free path λ, which isn't calculated. Correlations that make electrons heavier are left out."], "values": {"plasma_frequency_eV": 2.8, "rms_fermi_velocity_1e5_m_per_s": 3.38, "resistivity_times_mean_free_path_1e-16_ohm_m2": 22.5, "lowest_plasma_frequency_eV": 2.3, "highest_plasma_frequency_eV": 3.38, "resistivity_times_mean_free_path_along_best_axis_1e-16_ohm_m2": 16.3, "resistivity_times_mean_free_path_along_worst_axis_1e-16_ohm_m2": 30.4}, "structure": {"cell": {"a": 12.58, "b": 3.267, "c": 8.472, "beta": 105.17}, "sites": [["W", "4i", 0.1747, 0, 0.8753], ["W", "4i", 0.3226, 0, 0.6314], ["Ni", "2a", 0, 0, 0], ["Ni", "2d", 0, 0.5, 0.5], ["P", "4i", 0.0192, 0, 0.3101], ["P", "4i", 0.3185, 0, 0.3448], ["P", "4i", 0.3746, 0, 0.9368]], "relaxed_in": "r²SCAN", "starting_structure": "a calculated one from the Materials Project"}, "ground_state": {"method": "r²SCAN", "program": "dft", "energy_above_hull_meV_per_atom": 45, "magnetic_order": "none"}, "notes_on_the_results": {"notes": ["The plasma frequency is 3.38 eV at 35° from a, 2.62 at 35° from the normal to the ab plane and 2.30 along b, with a root mean square of 2.80.", "The resistivity times λ is 16.3 × 10⁻¹⁶ Ω m² at 32° from a, 25.4 at 32° from the normal to the ab plane and 30.4 along b, with a harmonic mean of 22.5."]}, "run_times": {"this_property": ["r²SCAN single point with band energies, 5 runs (12 atoms, 288 k-points): from 11 s (bands at 138 k-points) to 32 s (bands at 1,009 k-points) on 16 vCPUs (AMD EPYC), summing to 81 s.", "BoltzTraP2, band interpolation and Boltzmann transport, 3 runs (12 atoms, 7 bands): from 3 s (138 irreducible k-points) to 5 s (1,009 irreducible k-points) on 4 vCPUs (Intel Xeon), summing to 11 s.", "Together these used 22 vCPU-minutes."]}}